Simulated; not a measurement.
{"what": "Modifying a surface, as before an etch: added HF, on diamond(111), with one H on each top C atom", "coverage": "2 HF molecules in the cell, which is 2.3 per nm², or 1/8 for each (1×1) cell of the unreconstructed face", "series": "The coverage changes, through 1, 2, 3, 4 and 6 in the cell.", "method": "Plane-wave PAW DFT in our DFT code, with a smooth cutoff centred on 570 eV, a Γ-centred 3×3 mesh, a dipole correction, and Gaussian smearing of 0.02 eV, extrapolated to zero. Slabs and gases were relaxed in r²SCAN+rVV10. RPBE, rev-vdW-DF2 and HSE06 are single points on the r²SCAN+rVV10 structures and lattice, and of those only rev-vdW-DF2 has dispersion. The cell keeps the untreated lattice, so a modified layer can be strained. Energies have no zero-point, thermal or spin–orbit terms, and none is a barrier. Each slab's energy had a search for lower electronic states, spin-polarised ones included (a lighter one in HSE06). Each gas is the lowest of a few shapes, in each functional's own lowest spin, which needn't be the measured ground state.", "starting_surface": "C₉₆H₃₂, over 87.7 Å². The slab was cut from the bulk crystal, with 3 bilayers and an H-capped back. The lowest bilayer and its H are held.", "search": "Basin hopping with short anneals, on the learned potentials PET-MAD-XS and PET-MAD-S (1.6), which have no spin, tried 4,945 structures, with the added atoms on the surface, in its bonds and beneath it. From the lowest, 400 more were tried on another learned potential. In at least one round the lowest there didn't count, as part of its layer had come off or stood too high. The lowest structures at a neighbouring coverage (after a further search) and with other added elements were also tried here, first on a learned potential. The surface's own atoms could move, but none was added or lost. A structure didn't count if a molecule had come off (but for a hydride that hydrogen bonds hold), if two like added atoms had bonded, if one lay among the held atoms, or if it stood over 6 Å above the starting top. DFT calculated 9 of them and relaxed 9, with PET-MAD-S choosing the optimiser's steps. The lowest in this cell needn't be the real surface's form, nor one that it can reach.", "known_errors": "This kind's check against measurements passed for structures, and missed for energies and levels. In r²SCAN+rVV10, 25 bond lengths of adatoms on metals, Si and Ge were off by a mean 1.3% (0.03 Å), and the commonest site was right in all 30 layers, though for I on Ni(100) the lowest structure was a rebuilt one, and not the measured overlayer. It overbound H, O, Cl and I on metals by a mean 12% of the bond to the free atom (0.41 eV in 14 cases, against a mark of 8%), and by 28% in the four with a halogen. On those 14, rev-vdW-DF2 erred by 12% and RPBE by 5%. They take the lowest calculated coverage, which can be below the measured one. In r²SCAN+rVV10, eight changes of a work function, ionisation energy or electron affinity were off by a mean 38% (0.51 eV, against a mark of 25%), and 11 of 12 measured signs were right. The largest error was 87% (2.6 eV), for O on diamond, where the search found a rebuilt layer that the real surface needn't have. No binding energy was checked on a semiconductor. Against nine measured enthalpies of reactions among main-group gases, the bare electronic energies were off by a mean 2% (0.16 eV) in r²SCAN+rVV10, 8% in RPBE, 5% in rev-vdW-DF2 and 2% in HSE06. Against four of tungsten's fluorides, which also lack spin–orbit coupling, r²SCAN+rVV10 overbound by a mean 7% (0.9 eV). Removal energies haven't been checked against measurements, and aren't etch rates. They can jump by several eV between coverages, with how well the hole heals. Of about 1,600 whose remaining atoms another calculation also reached, a fifth were over 10% lower with the rest in its lowest known form. RPBE's removal energies can be far below the others'. In one test each on Si, TiN and HfO₂, relaxing the slabs in RPBE at its own volume raised them by 1, 5 and 19% (up to 0.65 eV), which closed under a fifth of that difference. A second search, twice as hard and from another seed, ended over 0.05 eV a cell above or below the first in 3 of 78 plain overlayers, and in 33 of 76 rebuilt layers. Those 33 differed by a median 3% of the mean reaction energy (0.04 eV), and four by over 10%. On the same structures and one k-point, VASP differed from our DFT code by a mean 0.7% in both 173 reaction energies (0.01 eV) and 100 removal energies (0.03 eV). Lower structures can still have been missed. A rebuilt layer's shift of levels depends on the structure that its search ended in, which all the methods share. In 76 such layers a second search moved it by a mean 22% (0.24 eV) in r²SCAN+rVV10, and by up to 2 eV, with a change of sign. It moved 78 plain overlayers' shifts by a mean 4%, and seven of those by 0.05 to 0.5 eV.", "lowest_structure_in_r²SCAN+rVV10": "Back bonds broken in the cell: 1. Added atoms that lie beneath a neighbour, other than H on N, O or a halogen: 0. Still whole: 1 of the 2 HF. A whole HF that only dispersion holds didn't count, and would probably be lower.", "reaction_energies_eV (negative is downhill)": [{"reaction": "HF(g) → HF(surface, split or whole)", "mean_from_the_starting_surface": {"r²SCAN+rVV10": 1.11, "RPBE": 1.4, "rev-vdW-DF2": 1.15, "HSE06": 1.34}, "methods_on_its_sign": "they agree", "mean_from_1_to_2_in_the_cell": {"r²SCAN+rVV10": -0.42, "RPBE": -0.18, "rev-vdW-DF2": -0.37, "HSE06": -0.27}}], "taking_off_an_atom": {"about": "The energy to take one atom of the surface into the gas, alone or with ligands from within 5 Å. PET-MAD-S ranked up to 12 unlike atoms that have enough within that reach, mostly with only their own and the nearest others, and DFT relaxed what the easiest of those left behind. That had no further search, so each value is an upper bound on its reaction's energy in this cell. A lone atom was taken from a modified site. Bonds and moves are net changes, since a like atom can drop into the hole. Only these products were tried.", "from_this_surface": [{"leaves_as": "CF₂(g)", "its_unpaired_electrons_in_r²SCAN+rVV10": 0, "energy_eV": {"r²SCAN+rVV10": 5.98, "RPBE": 5.43, "rev-vdW-DF2": 6.13, "HSE06": 5.97}, "methods_on_the_sign": "they agree", "bonds_cut": {"C–C": 3, "F–H": 1}, "net_bonds_gained_by_the_rest": {"C–H": 1}, "its_ligands": "It had 1 of its 2 ligands, and took 1 from other atoms.", "atoms_tried": 6, "largest_move_of_the_rest_Å": 2.73}], "from_the_starting_surface": [{"leaves_as": "CH(g)", "its_unpaired_electrons_in_r²SCAN+rVV10": 1, "energy_eV": {"r²SCAN+rVV10": 11.48, "RPBE": 10.68, "rev-vdW-DF2": 11.51, "HSE06": 11.79}, "methods_on_the_sign": "they agree", "bonds_cut": {"C–C": 3}, "its_ligands": "It had 1 of its 1 ligand already.", "atoms_tried": 2, "largest_move_of_the_rest_Å": 0.11}], "gave_no_value": ["CF"]}, "the_modified_layer": {"about": "All in r²SCAN+rVV10, as means over each group. For the surface's own atoms, two numbers are the values before and after the modification. Bonds are judged by distance. A back bond joins two of the starting surface's atoms, other than H and terminal groups, and counts as broken once it's 25% longer or another atom has gone into it. ICOHP (more negative for a stronger covalent bond, and not a bond energy) and the bond order ICOBI come from our DFT code's own, still provisional projection, and compare only between bonds of the same elements. Bader's charges are left out where their basins are in doubt. Löwdin's depend on the projection, and show only trends.", "added_atoms": [{"atoms": "1 F, bonded to 1 C", "height_over_those_Å": 1.5, "Bader_charge_e": -0.66, "Löwdin_charge_e": -0.34, "F–C": {"length_Å": 1.497, "ICOHP_eV": -8.49, "ICOBI": 0.72}}, {"atoms": "1 F, bonded to 1 H", "height_over_those_Å": 0.39, "Bader_charge_e": -0.77, "Löwdin_charge_e": -0.48, "F–H": {"length_Å": 0.939, "ICOHP_eV": -9.3, "ICOBI": 0.66}}, {"atoms": "1 H, bonded to 1 F", "height_over_those_Å": -0.39, "Bader_charge_e": 0.74, "Löwdin_charge_e": 0.48, "H–F": {"length_Å": 0.939, "ICOHP_eV": -9.3, "ICOBI": 0.66}}, {"atoms": "1 H, bonded to 1 C", "height_over_those_Å": 1.05, "Bader_charge_e": -0.03, "Löwdin_charge_e": 0.16, "H–C": {"length_Å": 1.046, "ICOHP_eV": -10.24, "ICOBI": 0.84}}], "lowest_and_highest_added_atom_over_the_starting_top_Å": [-2.21, 2.17], "mean_distance_to_the_nearest_like_added_atom_Å": {"H": 4.22, "F": 2.58}, "the_surface's_atoms": [{"atoms": "1 C, bonded to 1 F of the added atoms", "rise_Å": 1.01, "Bader_charge_e": [0.02, 0.34], "change_of_Löwdin_charge_e": 0.24, "back_bonds_an_atom": {"before": 4.0, "kept": 3.0, "broken": 1.0}, "kept_back_bonds": {"to": "C", "length_Å": [1.532, 1.575], "ICOHP_eV": [-10.78, -10.42], "ICOBI": [0.967, 0.965]}}, {"atoms": "1 C, bonded to 1 H of the added atoms", "rise_Å": -0.12, "Bader_charge_e": [0.0, 0.03], "change_of_Löwdin_charge_e": -0.12, "back_bonds_an_atom": {"before": 4.0, "kept": 3.0, "broken": 1.0}, "kept_back_bonds": {"to": "C", "length_Å": [1.54, 1.511], "ICOHP_eV": [-10.67, -11.14], "ICOBI": [0.948, 0.959]}}], "broken_back_bonds_in_the_cell": 1, "held_by_hydrogen_bonds_alone": {"HF": 1}}, "levels_eV": {"about": "The edges are the highest filled and lowest empty levels on the mesh, from the vacuum over the top face. The whole slab's are often states of its untreated back, so the upper half's take only levels with a third or more of their weight above about the starting slab's middle, and can jump by 1 eV or more as a level crosses that share. They are a thin slab's, which may be surface states, and aren't the bulk's ionisation energy or electron affinity.", "edges": {"r²SCAN+rVV10": {"before": {"whole_slab": [-3.81, -0.7], "upper_half": [-3.81, -0.7]}, "after": {"whole_slab": [-4.75, -1.51], "upper_half": [-4.75, -0.89]}}, "HSE06": {"before": {"whole_slab": [-4.24, -0.72], "upper_half": [-4.24, -0.72]}, "after": {"whole_slab": [-5.21, -1.58], "upper_half": [-5.21, -0.92]}}}, "rise_of_the_vacuum_level_over_the_held_atoms'_potential": {"r²SCAN+rVV10": 0.9, "RPBE": 0.89, "rev-vdW-DF2": 0.87, "HSE06": 0.93}}, "other_structures": {"others_that_r²SCAN+rVV10_relaxed_to_within_0.01_to_0.2_eV_a_cell": 1}, "structure": {"about": "Relaxed in r²SCAN+rVV10, in Cartesian Å, and without its 32 deepest atoms.", "cell": [[10.062, 0.0, 0.0], [-5.031, 8.714, 0.0], [0.0, 0.0, 26.0]], "added": ["F 3.43 8.50 10.98", "H 2.59 8.32 10.59", "F 1.24 7.98 9.72", "H 1.26 7.99 6.59"], "others": ["H 6.29 1.23 8.92", "H -0.44 7.01 8.92", "H 2.96 7.00 8.92", "H 3.75 0.74 8.83", "H 1.26 5.06 8.83", "H 8.83 0.74 8.82", "H 6.29 5.08 8.81", "H 1.25 0.72 8.81", "H 2.52 2.91 8.81", "H 5.06 7.27 8.81", "H -0.01 2.90 8.81", "H 5.01 2.93 8.80", "H 7.57 2.92 8.80", "H -2.54 7.27 8.80", "H 3.78 5.06 8.80", "H -1.27 5.05 8.80", "C 1.26 7.99 8.23", "C 6.29 0.82 7.91", "C 2.59 7.22 7.91", "C -0.08 7.22 7.91", "C 8.81 0.73 7.72", "C 3.77 0.73 7.72", "C 1.26 5.08 7.72", "C 6.29 5.08 7.70", "C 5.04 7.27 7.70", "C 1.26 0.73 7.70", "C 2.52 2.90 7.70", "C 0.00 2.90 7.70", "C -2.52 7.26 7.70", "C 5.02 2.91 7.70", "C 7.55 2.91 7.70", "C 3.77 5.07 7.70", "C -1.26 5.07 7.70", "C 5.03 1.44 7.25", "C -1.25 7.99 7.25", "C 3.76 7.99 7.25", "C 0.01 5.82 7.25", "C 7.55 1.44 7.25", "C 2.50 5.82 7.25", "C 2.51 1.45 7.22", "C 1.26 3.63 7.22", "C 5.03 5.81 7.22", "C 6.29 3.63 7.22", "C 0.00 1.45 7.22", "C -2.52 5.81 7.22", "C -3.77 7.99 7.21", "C 3.77 3.63 7.21", "C -1.26 3.63 7.21", "C 3.76 7.98 5.68", "C 5.04 1.44 5.68", "C -1.24 7.98 5.68", "C 7.54 1.44 5.68", "C 0.00 5.82 5.68", "C 2.51 5.82 5.68", "C 2.52 1.45 5.67", "C 1.26 3.63 5.67", "C 0.00 1.45 5.67", "C 5.03 5.81 5.67", "C 6.29 3.63 5.67", "C -2.51 5.81 5.67", "C -3.77 7.99 5.67", "C 3.77 3.63 5.67", "C -1.26 3.63 5.67", "C 1.26 7.99 5.55", "C -1.25 6.54 5.16", "C 3.77 6.54 5.16", "C 6.29 2.17 5.16", "C 3.78 2.18 5.16", "C -2.51 8.71 5.16", "C 2.51 4.36 5.16", "C 5.03 8.71 5.16", "C 0.00 4.36 5.16", "C 8.80 2.18 5.16", "C 1.26 2.18 5.16", "C 5.03 4.36 5.16", "C -3.77 6.54 5.16", "C -2.52 4.36 5.16", "C 5.03 0.00 5.14", "C 1.26 6.53 5.14", "C 7.55 0.00 5.14", "C -1.26 6.54 3.61", "C 2.52 0.00 3.61", "C 1.26 2.18 3.61", "C 0.00 4.36 3.61", "C 1.26 6.54 3.61", "C 5.03 0.00 3.61", "C 3.77 2.18 3.61", "C 2.52 4.36 3.61", "C 3.77 6.54 3.61", "C 7.55 0.00 3.61", "C 6.29 2.18 3.61", "C 5.03 4.36 3.61", "C 6.29 6.54 3.61", "C 0.00 0.00 3.61", "C -1.26 2.18 3.61", "C -2.52 4.36 3.61"]}, "beyond_DFT": {"method": "The RPA is exact exchange and the random-phase approximation's correlation on PBEsol's orbitals, in our DFT code, as single points without spin on the r²SCAN+rVV10 structures, and rSE adds renormalised single excitations. The slabs have one shifted k-point, or 2×2 where that needed a large correction, and 10 Å or more of vacuum, and the response a cutoff of 200 eV, with our DFT code's own corrections for the mesh and that cutoff. A 2×2 mesh moved three such energies by at most 2%, and six with large corrections by 1 to 22% (about 0.02 eV at most). 400 eV moved three on Si(100) by about 1%. These values haven't been checked against measurements.", "k_mesh": "1×1", "reaction": "HF(g) → HF(surface, split or whole)", "mean_from_the_starting_surface_eV": {"RPA": 1.27, "RPA+rSE": 1.05}}, "run_times": ["r²SCAN+rVV10 relaxation of the starting surface in our DFT code, with other functionals' single points (128 atoms): 671 s on 16 vCPUs (AMD EPYC 9755).", "r²SCAN+rVV10 relaxations of a gas in our DFT code, with other functionals' single points, 3 runs (2 to 3 atoms): 308 to 1,851 s each on 8 vCPUs (AMD EPYC).", "relaxations with the treatment undone, on the learned potential PET-MAD-S (1.6): 40 s on 16 vCPUs (AMD EPYC 9755).", "r²SCAN+rVV10 relaxations of the surfaces that products leave behind, in our DFT code, with other functionals' single points, 3 runs (126 to 130 atoms): 1,098 to 3,069 s each on 16 vCPUs (AMD EPYC, AMD EPYC 9755, Intel Xeon 6975P-C).", "HSE06 single points in our DFT code, from r²SCAN+rVV10's states, 2 runs (128 to 132 atoms): 51 to 67 s each on one H100.", "a look for atoms to remove, on the learned potential PET-MAD-S (1.6): 130 s on 16 vCPUs (AMD EPYC 9755).", "basin hopping on the learned potentials PET-MAD-XS and PET-MAD-S (1.6), 4 runs (132 atoms): 1,082 to 2,116 s each on 16 vCPUs (AMD EPYC, Intel Xeon).", "random changes to structures, with no calculation, 2 runs: 13 to 14 s each on 4 vCPUs (AMD EPYC).", "relaxations with a learned potential, and not DFT, 6 runs (132 atoms): 1 to 35 s each on one shared H100.", "r²SCAN+rVV10 relaxations of a coverage's candidates in our DFT code, with other functionals' single points (132 atoms): 1,411 s on 16 vCPUs (Intel Xeon 6975P-C).", "the RPA on PBEsol's orbitals, in our DFT code, 2 runs (128 to 132 atoms): 27 to 29 s each on one H100.", "the RPA on PBEsol's orbitals, in our DFT code (2 atoms): 10 s on one H200."]}